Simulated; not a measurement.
{"formula": "Ni2CuSn", "space_group": "Fm-3m", "property": "orbital make-up of the electronic states", "method": {"name": "r²SCAN, with Löwdin's projections of the states", "program": "our DFT code", "known_error": "In our tests on 61 crystals, our DFT code and VASP agreed within 0.05 eV on a centre and 1 point on a share nine times in ten, but another choice of orbitals often changes a share by 10 to 60% of itself, and typically moves a centre by 0.1 eV, or by 0.3 for an early metal's d and 0.7 for a metal's p."}, "notes": ["Our DFT code projects the states on free atoms' orbitals, made orthogonal by Löwdin's method, and our own script averages over energy, so counts and shares are approximate.", "A shell's centre is the mean energy of the middle 80% of its filled states, over all its element's atoms, and its marks are the means around their 10% and 90% points. Its count includes its share of the bonds, so a formally empty shell has one too.", "Energies are from the Fermi level, and states are counted down to −12 eV, or −17 for Sn 5s and Sn 5p. A shell may have gaps between its marks, so its centre is a mean and needn't be a level. Weight in a distant band can pull a mark far out, and the centre too.", "Densities of states are of both spins, and are converged to about 5%, except beside narrow peaks and in dips. Those at the Fermi level are averaged over about 0.1 eV, so beside a steep edge they take in its tail.", "The rest of the states lies in shells that aren't named, such as most elements' outer s, or in no orbital, as between the atoms. Most metals' empty p shells aren't projected on, so their neighbours' counts and shares take in part of that weight.", "These states are calculated without spin–orbit coupling, which would split Sn 5p.", "The remaining notes are on the crystal's structure and ground state.", "A real form can lie above another if it is made at high pressure or temperature. DFT can also misrank two forms, as r²SCAN puts rutile above anatase, and hcp Co above bcc."], "values": {"filled_shells": {"Ni 3d": {"electrons_per_atom": 9.0, "centre_eV": -1.85, "lower_mark_eV": -3.7, "upper_mark_eV": -0.8}, "Cu 3d": {"electrons_per_atom": 9.8, "centre_eV": -3.05, "lower_mark_eV": -4.2, "upper_mark_eV": -1.6}, "Sn 5s": {"electrons_per_atom": 1.4, "centre_eV": -8.78, "lower_mark_eV": -10.6, "upper_mark_eV": -4.2}, "Sn 5p": {"electrons_per_atom": 3.2, "centre_eV": -4.38, "lower_mark_eV": -6.8, "upper_mark_eV": -1.4}}, "states_at_the_fermi_level_per_eV_per_atom": 0.51, "mean_states_per_eV_per_atom_in_ranges_from_the_fermi_level": {"−1.5 to 0 eV": 1.35, "−0.3 to 0 eV": 0.6, "0 to 0.3 eV": 0.45, "0 to 1.5 eV": 0.33}, "shares_at_the_fermi_level_percent": {"Ni 3d": 61, "Sn 5p": 19, "Cu 3d": 6, "Sn 5s": 3, "the rest": 12}, "states_at_the_fermi_level_per_eV_per_atom_of_its_element": {"Ni 3d": 0.62, "Cu 3d": 0.12, "Sn 5s": 0.052, "Sn 5p": 0.38}}, "structure": {"cell": {"a": 5.916}, "sites": [["Ni", "8c", 0.25, 0.25, 0.25], ["Cu", "4a", 0, 0, 0], ["Sn", "4b", 0.5, 0.5, 0.5]], "relaxed_in": "r²SCAN", "starting_structure": "a measured one from the Crystallography Open Database"}, "ground_state": {"method": "r²SCAN", "program": "our DFT code", "energy_above_hull_meV_per_atom": 39, "magnetic_order": "none"}, "notes_on_the_results": {"notes": ["Within 1.5 eV of the Fermi level the density of states, per eV and atom and averaged over about 0.1 eV, is highest (3.34) at −1.10 eV. It stays above half of that from −2.18 to −0.93 eV. Within 1.5 eV of the Fermi level it is lowest (0.22) at the upper end of that range.", "The remaining notes are on the crystal's structure and ground state.", "Another structure of this formula, one from Alexandria in space group Pmmn, lies 7 meV per atom below the crystal."]}, "run_times": {"this_property": ["Our DFT code, r²SCAN single point with density of states (4 atoms, 10×10×10 k-mesh, 19×19×19 k-mesh for the density of states): 12 s on 4 vCPUs (AMD EPYC)."]}}